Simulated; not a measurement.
{"formula": "Na2Ni(SeO4)2·2H2O", "space_group": "P-1", "property": "infrared spectrum", "method": {"name": "r²SCAN+U (U = 2.4 eV on Ni), from the harmonic vibrations at Γ and the Born charges, with those charges from Berry phases, and with the electronic permittivity in HSE06", "program": "dft", "known_error": "In our tests of r²SCAN on 200 measured infrared and Raman lines of 41 crystals, half of the frequencies were within 1.6% and nine in ten within 7%, soft ones worst, but no intensity was compared with a measurement; none of those tests was on a magnet."}, "notes": ["In our tests HSE06's electronic permittivity was 5% below the measured one in MnO, and 7 to 25% below PBEsol+U's in four oxides.", "By symmetry, the optical modes are 27Ag, seen in Raman spectra alone; and 27Au, seen in infrared spectra alone.", "Only a few kinds of bond are examined in naming a mode's motion, so it may also stretch others.", "The lines are at their harmonic, transverse frequencies. Stability away from Γ wasn't calculated. Intensities are areas, averaged over directions and for a mole of the formula as it's written. A relative one has the largest as 100, and is null where symmetry forbids the line. Only the main shares of the kinetic energy are given.", "Harmonic stretches of bonds to H lie several per cent above the real ones.", "The remaining notes are on the crystal's structure and ground state.", "In our tests on oxides of divalent Mn or Ni, the gap in r²SCAN with a U was mostly too narrow, by up to 1.8 eV.", "r²SCAN+U can choose the wrong magnetic order, or give one to a crystal that really has none."], "values": {"infrared_active_lines": 27, "strongest_line_cm-1": 3408, "its_intensity_km_per_mol": 4658, "total_intensity_km_per_mol": 14279, "highest_polar_longitudinal_frequency_cm-1": 3474, "lines": [{"frequency_cm-1": 83, "symmetry": "Ag", "relative_intensity": null, "raman_active": true, "kinetic_energy": "O 47%, Se 40%", "motion": "shifts SeO₄ groups"}, {"frequency_cm-1": 92, "symmetry": "Ag", "relative_intensity": null, "raman_active": true, "kinetic_energy": "Na 36%, O 35%, Se 28%"}, {"frequency_cm-1": 99, "symmetry": "Au", "relative_intensity": 2, "raman_active": false, "kinetic_energy": "Na 55%, O 33%"}, {"frequency_cm-1": 104, "symmetry": "Ag", "relative_intensity": null, "raman_active": true, "kinetic_energy": "Na 47%, Se 28%, O 25%"}, {"frequency_cm-1": 120, "symmetry": "Au", "relative_intensity": 0, "raman_active": false, "kinetic_energy": "Na 46%, O 42%"}, {"frequency_cm-1": 133, "symmetry": "Au", "relative_intensity": 2, "raman_active": false, "kinetic_energy": "Na 55%, O 36%"}, {"frequency_cm-1": 137, "symmetry": "Ag", "relative_intensity": null, "raman_active": true, "kinetic_energy": "Na 36%, Se 34%, O 30%", "motion": "shifts SeO₄ groups"}, {"frequency_cm-1": 142, "symmetry": "Ag", "relative_intensity": null, "raman_active": true, "kinetic_energy": "O 63%, Na 26%"}, {"frequency_cm-1": 159, "symmetry": "Ag", "relative_intensity": null, "raman_active": true, "kinetic_energy": "Na 72%, O 21%"}, {"frequency_cm-1": 160, "symmetry": "Au", "relative_intensity": 2, "raman_active": false, "kinetic_energy": "O 51%, Ni 23%, Na 17%"}, {"frequency_cm-1": 164, "symmetry": "Ag", "relative_intensity": null, "raman_active": true, "kinetic_energy": "O 89%", "motion": "turns SeO₄ groups"}, {"frequency_cm-1": 171, "symmetry": "Au", "relative_intensity": 2, "raman_active": false, "kinetic_energy": "O 38%, Ni 38%, Se 15%"}, {"frequency_cm-1": 180, "symmetry": "Au", "relative_intensity": 3, "raman_active": false, "kinetic_energy": "O 47%, Ni 27%, Na 16%"}, {"frequency_cm-1": 206, "symmetry": "Ag", "relative_intensity": null, "raman_active": true, "kinetic_energy": "O 70%, Se 15%"}, {"frequency_cm-1": 215, "symmetry": "Au", "relative_intensity": 1, "raman_active": false, "kinetic_energy": "O 37%, Ni 36%, Na 24%"}, {"frequency_cm-1": 222, "symmetry": "Ag", "relative_intensity": null, "raman_active": true, "kinetic_energy": "O 78%", "motion": "turns SeO₄ groups"}, {"frequency_cm-1": 232, "symmetry": "Au", "relative_intensity": 3, "raman_active": false, "kinetic_energy": "O 45%, Ni 41%"}, {"frequency_cm-1": 241, "symmetry": "Au", "relative_intensity": 1, "raman_active": false, "kinetic_energy": "O 53%, Ni 21%, Na 16%"}, {"frequency_cm-1": 256, "symmetry": "Ag", "relative_intensity": null, "raman_active": true, "kinetic_energy": "O 82%", "motion": "shifts H₂O groups"}, {"frequency_cm-1": 279, "symmetry": "Au", "relative_intensity": 2, "raman_active": false, "kinetic_energy": "O 79%", "motion": "shifts H₂O groups"}, {"frequency_cm-1": 283, "symmetry": "Ag", "relative_intensity": null, "raman_active": true, "kinetic_energy": "O 61%, Na 34%"}, {"frequency_cm-1": 302, "symmetry": "Au", "relative_intensity": 3, "raman_active": false, "kinetic_energy": "O 71%, Na 21%", "motion": "shifts H₂O groups"}, {"frequency_cm-1": 337, "symmetry": "Au", "relative_intensity": 1, "raman_active": false, "kinetic_energy": "O 88%", "motion": "bends SeO₄ groups"}, {"frequency_cm-1": 347, "symmetry": "Ag", "relative_intensity": null, "raman_active": true, "kinetic_energy": "O 95%", "motion": "bends SeO₄ groups"}, {"frequency_cm-1": 357, "symmetry": "Ag", "relative_intensity": null, "raman_active": true, "kinetic_energy": "O 99%", "motion": "bends SeO₄ groups"}, {"frequency_cm-1": 368, "symmetry": "Au", "relative_intensity": 2, "raman_active": false, "kinetic_energy": "O 88%", "motion": "bends SeO₄ groups"}, {"frequency_cm-1": 389, "symmetry": "Ag", "relative_intensity": null, "raman_active": true, "kinetic_energy": "O 81%", "motion": "bends SeO₄ groups"}, {"frequency_cm-1": 405, "symmetry": "Au", "relative_intensity": 6, "raman_active": false, "kinetic_energy": "O 76%, Se 20%", "motion": "bends SeO₄ groups"}, {"frequency_cm-1": 422, "symmetry": "Au", "relative_intensity": 6, "raman_active": false, "kinetic_energy": "O 85%", "motion": "bends SeO₄ groups"}, {"frequency_cm-1": 431, "symmetry": "Ag", "relative_intensity": null, "raman_active": true, "kinetic_energy": "O 84%"}, {"frequency_cm-1": 440, "symmetry": "Ag", "relative_intensity": null, "raman_active": true, "kinetic_energy": "O 82%, Se 16%", "motion": "bends SeO₄ groups"}, {"frequency_cm-1": 441, "symmetry": "Au", "relative_intensity": 9, "raman_active": false, "kinetic_energy": "O 75%, Se 16%", "motion": "bends SeO₄ groups"}, {"frequency_cm-1": 452, "symmetry": "Ag", "relative_intensity": null, "raman_active": true, "kinetic_energy": "O 81%", "motion": "bends SeO₄ groups"}, {"frequency_cm-1": 469, "symmetry": "Au", "relative_intensity": 0, "raman_active": false, "kinetic_energy": "O 67%, Ni 26%", "motion": "shifts H₂O groups"}, {"frequency_cm-1": 647, "symmetry": "Au", "relative_intensity": 6, "raman_active": false, "kinetic_energy": "H 88%", "motion": "turns H₂O groups"}, {"frequency_cm-1": 650, "symmetry": "Ag", "relative_intensity": null, "raman_active": true, "kinetic_energy": "H 86%", "motion": "turns H₂O groups"}, {"frequency_cm-1": 761, "symmetry": "Ag", "relative_intensity": null, "raman_active": true, "kinetic_energy": "H 74%, O 23%", "motion": "turns H₂O groups"}, {"frequency_cm-1": 787, "symmetry": "Au", "relative_intensity": 37, "raman_active": false, "kinetic_energy": "H 52%, O 40%", "motion": "turns H₂O groups"}, {"frequency_cm-1": 804, "symmetry": "Au", "relative_intensity": 13, "raman_active": false, "kinetic_energy": "O 71%, H 18%", "motion": "stretches Se–O"}, {"frequency_cm-1": 806, "symmetry": "Ag", "relative_intensity": null, "raman_active": true, "kinetic_energy": "O 75%, Se 17%", "motion": "stretches Se–O antisymmetrically"}, {"frequency_cm-1": 819, "symmetry": "Au", "relative_intensity": 22, "raman_active": false, "kinetic_energy": "O 83%, Se 16%", "motion": "stretches Se–O antisymmetrically"}, {"frequency_cm-1": 830, "symmetry": "Ag", "relative_intensity": null, "raman_active": true, "kinetic_energy": "O 94%", "motion": "stretches Se–O"}, {"frequency_cm-1": 848, "symmetry": "Au", "relative_intensity": 9, "raman_active": false, "kinetic_energy": "O 81%", "motion": "stretches Se–O"}, {"frequency_cm-1": 851, "symmetry": "Ag", "relative_intensity": null, "raman_active": true, "kinetic_energy": "H 72%, O 22%", "motion": "turns H₂O groups"}, {"frequency_cm-1": 859, "symmetry": "Ag", "relative_intensity": null, "raman_active": true, "kinetic_energy": "O 54%, H 32%", "motion": "stretches Se–O antisymmetrically"}, {"frequency_cm-1": 910, "symmetry": "Au", "relative_intensity": 0, "raman_active": false, "kinetic_energy": "H 75%, O 19%", "motion": "turns H₂O groups"}, {"frequency_cm-1": 918, "symmetry": "Ag", "relative_intensity": null, "raman_active": true, "kinetic_energy": "O 79%, Se 20%", "motion": "stretches Se–O antisymmetrically"}, {"frequency_cm-1": 930, "symmetry": "Au", "relative_intensity": 6, "raman_active": false, "kinetic_energy": "O 55%, H 30%", "motion": "stretches Se–O antisymmetrically"}, {"frequency_cm-1": 1641, "symmetry": "Au", "relative_intensity": 5, "raman_active": false, "kinetic_energy": "H 94%", "motion": "bends H₂O groups"}, {"frequency_cm-1": 1712, "symmetry": "Ag", "relative_intensity": null, "raman_active": true, "kinetic_energy": "H 94%", "motion": "bends H₂O groups"}, {"frequency_cm-1": 3302, "symmetry": "Ag", "relative_intensity": null, "raman_active": true, "kinetic_energy": "H 93%", "motion": "stretches O–H"}, {"frequency_cm-1": 3311, "symmetry": "Au", "relative_intensity": 61, "raman_active": false, "kinetic_energy": "H 95%", "motion": "stretches O–H"}, {"frequency_cm-1": 3396, "symmetry": "Ag", "relative_intensity": null, "raman_active": true, "kinetic_energy": "H 95%", "motion": "stretches O–H"}, {"frequency_cm-1": 3408, "symmetry": "Au", "relative_intensity": 100, "raman_active": false, "kinetic_energy": "H 93%", "motion": "stretches O–H"}]}, "structure": {"cell": {"a": 5.49, "b": 5.918, "c": 7.148, "alpha": 108.65, "beta": 98.62, "gamma": 107.43}, "sites": [["Na", "2i", 0.3408, 0.7164, 0.2499], ["Ni", "1a", 0, 0, 0], ["H", "2i", 0.0835, 0.1523, 0.7053], ["H", "2i", 0.1385, 0.1245, 0.3886], ["Se", "2i", 0.3313, 0.669, 0.761], ["O", "2i", 0.0704, 0.9602, 0.2699], ["O", "2i", 0.0819, 0.6661, 0.8685], ["O", "2i", 0.2849, 0.367, 0.6285], ["O", "2i", 0.3504, 0.834, 0.617], ["O", "2i", 0.3956, 0.226, 0.0494]], "relaxed_in": "r²SCAN+U (U = 2.4 eV on Ni)", "starting_structure": "a measured one from the Crystallography Open Database"}, "ground_state": {"method": "r²SCAN+U", "program": "dft", "energy_above_hull_meV_per_atom": 0, "magnetic_order": "antiferromagnetic"}, "notes_on_the_results": {"notes": ["The Born charges, as means over directions and each element's atoms, are 1.16 for Na, 2.14 for Ni, 0.70 for H, 3.29 for Se and −1.39 for O. A line's dipole needn't follow from the mean Born charges, since their principal values run from 1.66 to 2.67 for Ni, from 0.26 to 1.44 for H and from −2.46 to −0.82 for O."]}, "run_times": {"this_property": ["r²SCAN+U finite-difference Γ-point phonons with their ground state (38 atoms, 30 k-points, spin-polarised): 18 min on 16 vCPUs (AMD EPYC).", "r²SCAN+U single point with Berry-phase polarisation, 58 runs (38 atoms, 36 k-points, spin-polarised): 12 to 47 s each on 16 vCPUs (AMD EPYC), summing to 31 min.", "HSE06 single point (38 atoms, 8 k-points, spin-polarised): 42 s on 16 vCPUs (AMD EPYC).", "HSE06 DFPT permittivity and Born charges with their ground state (38 atoms, 8 k-points, further k-points of its own for the field's response, spin-polarised): 6.2 min on 32 vCPUs (AMD EPYC).", "Together these used 17 vCPU-hours."]}}